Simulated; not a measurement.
{"material": "amorphous Si₃N₄", "defect": "Li in place of Si", "method": "These results are calculated by density functional theory, in the hybrid HSE06 unless a key names another functional. The film is modelled by 6 periodic cells, with no surface, which were chosen from 32 for a low energy, a wide gap and few dangling bonds. First learned NEP potentials quenched them from the melt at about 20 K/ps and a chosen density, with springs against gas molecules, and the learned PET-MAD-S 1.6 annealed those. r²SCAN then aged each by keeping whichever of over 100 local disturbances lowered it, and r²SCAN+rVV10 relaxed it to zero stress. Plain r²SCAN then relaxed its atoms once more. Each site is a random Si atom of a cell. The film only relaxes about the defect, and isn't melted or annealed with it, so an impurity that was there during growth may be bonded otherwise. Our plane-wave PAW DFT code relaxed each charge at fixed volume and spin, first in r²SCAN (500 eV) from distorted starts and from the neighbouring charges' structures, and then in HSE06 (450 eV) from the best of those, at Γ. Spin–orbit coupling and zero-point motion are left out. Charged cells have Kumagai and Oba's correction, and vertical levels that of Gake et al., both in our own code, with the film's dielectric constants from perturbation theory in r²SCAN, at Γ in one to three of its cells.", "known_error": "In our tests, mostly on vacancies, H and main-group guests in oxides and nitrides, a site's thermodynamic level in HSE06 moved by 0.05 eV in VASP at the same structures (root mean square), by 0.2 in a cell four times as large, and by 0.2 with 60% more starts, which moved a mean of six sites by 0.1. Most hardly moved, and a few by 1 eV or more. Those starts moved HSE06's vertical levels by 0.4 eV, and formation energies in both HSE06 and r²SCAN by 0.2, apart from two sites in Si₃N₄. Where we compared them, HSE06's gaps of such cells lay from about 1.5 eV under measured ones (SiO₂ and AlN) to about 1 over (Nb₂O₅), so whether a level near an edge is in a real film's gap isn't settled.", "check_against_measurements": "We found no measured level of an identified defect in an amorphous nitride. In HSE06, eleven vertical levels in amorphous oxides were 0.9 eV from measured absorption, photoemission and detrapping energies (root mean square), which misses our bar of 0.6, though an absorption also has the attraction that these leave out. The error in a change was 1.2 eV, against 2.1 for predicting none. HSE06's thermodynamic levels in two silicate glasses failed against redox potentials in melts: under 80% of pairs were in order, and changes were worse than predicting none. A melt compensates each charge and these cells don't, and the errors follow the defect's charge, by about 1 eV for each unit.", "definitions": "A level is the Fermi level at which two relaxed charges are equal in energy, whatever barrier lies between them. A vertical level keeps the atoms of its first charge, and has no attraction between electron and hole. Each method's edges are its own highest filled and lowest empty levels of the same cell with nothing added. They can be tail states, and they and the film's own traps can lie on the miscoordinated atoms that a fast quench leaves. U is the level at which a charge gains an electron less that at which it loses one. It is given only at sites where every carrier is on or beside the defect, and the spin on the Li changes in both steps with no bond between anions made or broken, so its mean needn't be the difference of the mean levels. A carrier counts as spread if under about half of it lies in a sphere of 15 atoms' volume. So small a cell can't hold a shallow, hydrogen-like state. A state with no unpaired electron is spin-restricted. Each method has its own state of each charge, which is the lowest that it found, except that one with a spread carrier has to be 0.7 eV lower to count, and one with a carrier trapped elsewhere 0.5 eV. Charges that weren't tried can be lower, as the film itself can trap further carriers. A bond is any contact within 0.45 Å of the covalent radii's sum that no third atom bridges at over 80°. Formation energies have the Fermi level at the method's own valence edge, and exchange atoms with bcc Li and Si. They leave out what the glass itself gained, where undoing the defect shows a gain. If the Li held all the change, its formal valence would be the charge plus 4.", "charges_tried": ["−1", "−2", "−3"], "sites": 6, "levels": [{"charges": "−1/−2", "above_valence_edge_in_hse06_ev": {"mean": 2.34, "standard_deviation": 0.7, "sites": 6}, "below_conduction_edge_in_hse06_ev": {"mean": 1.87, "standard_deviation": 0.7, "sites": 6}, "above_valence_edge_by_site_in_hse06_ev": [1.5, 2.85, 2.59, 2.62, 3.05, 1.45], "above_valence_edge_in_r2scan_ev": {"mean": 1.47, "standard_deviation": 0.6, "sites": 6}, "notes_on_hse06": ["At all 6 sites the spin changes on the atoms beside the Li, and hardly on the Li itself."]}, {"charges": "−2/−3", "above_valence_edge_in_hse06_ev": {"mean": 2.4, "standard_deviation": 0.69, "sites": 6}, "below_conduction_edge_in_hse06_ev": {"mean": 1.81, "standard_deviation": 0.84, "sites": 6}, "above_valence_edge_by_site_in_hse06_ev": [1.87, 2.37, 2.33, 1.84, 2.25, 3.72], "above_valence_edge_in_r2scan_ev": {"mean": 1.82, "standard_deviation": 0.63, "sites": 6}, "notes_on_hse06": ["At all 6 sites the spin changes on the atoms beside the Li, and hardly on the Li itself."]}, {"charges": "−1/−3", "above_valence_edge_in_hse06_ev": {"mean": 2.37, "standard_deviation": 0.37, "sites": 6}, "below_conduction_edge_in_hse06_ev": {"mean": 1.84, "standard_deviation": 0.5, "sites": 6}, "above_valence_edge_by_site_in_hse06_ev": [1.68, 2.61, 2.46, 2.23, 2.65, 2.58], "above_valence_edge_in_r2scan_ev": {"mean": 1.65, "standard_deviation": 0.36, "sites": 6}}], "vertical_levels": [{"from_charge": "−2", "to_charge": "−1", "above_valence_edge_in_hse06_ev": {"mean": 0.53, "sites": 1}, "below_conduction_edge_in_hse06_ev": {"mean": 3.38, "sites": 1}, "above_valence_edge_by_site_in_hse06_ev": [null, null, null, null, null, 0.53], "notes_on_hse06": ["At 5 of the 6 sites there is no value, as a carrier lay away from the defect, the orbital nearest the gap wasn't the defect's, the changed state wasn't found on it, or a calculation failed. The mean leaves such sites out."]}, {"from_charge": "−2", "to_charge": "−3", "above_valence_edge_in_hse06_ev": {"mean": 3.67, "standard_deviation": 0.49, "sites": 6}, "below_conduction_edge_in_hse06_ev": {"mean": 0.54, "standard_deviation": 0.66, "sites": 6}, "above_valence_edge_by_site_in_hse06_ev": [3.21, 3.63, 3.59, 3.49, 3.48, 4.62], "notes_on_hse06": ["At 1 of the 6 sites it lies within the conduction band."]}, {"from_charge": "−3", "to_charge": "−2", "above_valence_edge_in_hse06_ev": {"mean": 1.66, "standard_deviation": 0.85, "sites": 4}, "below_conduction_edge_in_hse06_ev": {"mean": 2.5, "standard_deviation": 1.05, "sites": 4}, "above_valence_edge_by_site_in_hse06_ev": [0.97, null, 1.35, null, 1.41, 2.9], "notes_on_hse06": ["At 2 of the 6 sites there is no value, as a carrier lay away from the defect, the orbital nearest the gap wasn't the defect's, the changed state wasn't found on it, or a calculation failed. The mean leaves such sites out."]}], "states_in_hse06": [{"charge": "−1", "sites_by_where_its_carriers_lie": {"on or beside the defect": 6}, "sites_where_it_is_the_lowest_of_the_charges_tried_somewhere_in_the_gap": 6, "sites_by_unpaired_electrons": {"0": 6}, "sites_with_a_new_bond_between_anions": {"N–N": 6}, "bonds_of_the_added_Li": {"N": {"mean_number": 3.7, "mean_length_angstrom": 1.97}}, "formation_energy_in_r2scan_ev": {"mean": 5.14, "standard_deviation": 0.99, "sites": 6}}, {"charge": "−2", "sites_by_where_its_carriers_lie": {"on or beside the defect": 6}, "sites_where_it_is_the_lowest_of_the_charges_tried_somewhere_in_the_gap": 2, "sites_by_unpaired_electrons": {"1": 6}, "sites_by_element_with_most_spin": {"N": 6}, "spin_on_the_added_Li_where_the_state_has_unpaired_electrons": {"mean": 0.01, "standard_deviation": 0.02, "sites": 6}, "bonds_of_the_added_Li": {"N": {"mean_number": 4.0, "mean_length_angstrom": 1.99}, "Si": {"mean_number": 0.2, "mean_length_angstrom": 2.67}}, "formation_energy_in_r2scan_ev": {"mean": 6.62, "standard_deviation": 0.59, "sites": 6}}, {"charge": "−3", "sites_where_it_is_the_lowest_of_the_charges_tried_somewhere_in_the_gap": 6, "sites_by_unpaired_electrons": {"0": 6}, "bonds_of_the_added_Li": {"N": {"mean_number": 3.8, "mean_length_angstrom": 1.96}}, "formation_energy_in_r2scan_ev": {"mean": 8.44, "standard_deviation": 1.03, "sites": 6}}], "film": {"cells": 6, "atoms_in_a_cell": {"N": 64, "Si": 48}, "atoms_of_all_its_cells_by_number_of_bonds_in_r2scan": {"N": {"2": 9, "3": 355, "4": 20}, "Si": {"4": 277, "5": 11}}, "density_in_r2scan_rvv10_g_per_cm3": 3.07, "static_dielectric_constant_in_r2scan": 8.51, "electronic_dielectric_constant_in_r2scan": 4.21, "gap_in_hse06_ev": 4.21, "gap_in_r2scan_ev": 3.29, "cells_found_to_trap_one_hole_stably_with_nothing_added_in_hse06": "6 of 6", "level_of_that_hole_above_valence_edge_in_hse06_ev": {"mean": 0.37, "standard_deviation": 0.08, "sites": 6}, "cells_found_to_trap_one_electron_stably_with_nothing_added_in_hse06": "6 of 6", "level_of_that_electron_above_valence_edge_in_hse06_ev": {"mean": 3.05, "standard_deviation": 0.23, "sites": 6}}, "run_times": ["a batch of r²SCAN relaxations in our DFT code, 87 runs (112 atoms): 10 to 390 s each on 16 vCPUs (AMD EPYC, Intel Xeon).", "a batch of HSE06 relaxations in our DFT code, 41 runs (112 atoms): 21 to 540 s each on 16 vCPUs (AMD EPYC, Intel Xeon).", "a batch of HSE06 single points in our DFT code, 6 runs (112 atoms): 30 to 196 s each on 16 vCPUs (AMD EPYC)."]}